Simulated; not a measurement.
{"formula": "SnS2", "space_group": "P-3m1", "property": "how the gap and the moments change with volume and pressure", "method": {"name": "a calculation under pressure, starting from the crystal as relaxed in rev-vdW-DF2", "program": "VASP 6.6.1", "run_in": "rev-vdW-DF2", "as_run": ["VASP calculated the response to pressure, in rev-vdW-DF2."], "in_general": "The crystal is held at 2% less and more volume, or 1% if its gap is narrow, with its shape and atoms relaxed, in the ground state's own method and magnetic order. The gap is that method's own, and not a hybrid's. No slope counts where the two sides differ widely, as when another band edge or spin state takes over. Our DFT code or VASP gives each cell's forces, stress, moments and levels. Our DFT code relaxes the atoms, and our own scripts do so for VASP, whose stress they correct for its cutoff. They also choose the cells and take differences."}, "values": {"gap's_slope_with_the_logarithm_of_the_volume_in_eV": 3.85, "gap's_slope_with_pressure_in_meV_per_GPa": -154.1, "least_direct_gap's_slope_with_the_logarithm_of_the_volume_in_eV": 3.15, "growth_of_the_moments_for_1%_more_volume_in_%": null, "bulk_modulus_under_hydrostatic_pressure_in_GPa": 25}, "structure": {"cell": {"a": 3.688, "c": 5.882}, "sites": [["Sn", "1a", 0, 0, 0], ["S", "2d", "1/3", "2/3", 0.252]], "relaxed_in": "rev-vdW-DF2", "starting_structure": "a measured one from the Crystallography Open Database"}, "notes_on_the_results": {"notes": ["VASP calculated the response to pressure, in rev-vdW-DF2.", "Under pressure: with 2% less and more volume (steps of 0.02 in ln V), and the shape and atoms relaxed, the pressure changes by +0.55 and −0.45 GPa, which is a bulk modulus of 25.0 GPa. Each 1% of volume changes a by 0.09% and c by 0.82%.", "The rev-vdW-DF2 gap changes by −79 meV when squeezed and by +75 meV when stretched, so dE/d ln V is 3.85 eV and dE/dP is −154.1 meV per GPa.", "The least direct gap changes by −64 meV when squeezed and by +62 meV when stretched, so its dE/d ln V is 3.15 eV and its dE/dP is −126.1 meV per GPa."]}, "run_times": {"this_calculation": ["The learned potential PET-OMat, finite-difference Hessian to precondition DFT's relaxation, 5 runs (3 atoms): 7 to 9 s each on 4 vCPUs (AMD EPYC), summing to 40 s.", "VASP, rev-vdW-DF2 relaxation in a fixed cell, 5 runs (3 atoms, 700 k-points): from 34 s (1 step) to 82 s (3 steps) on 16 vCPUs (AMD EPYC), summing to 4.7 min.", "VASP, rev-vdW-DF2 single point with band energies, 3 runs (3 atoms, 144 k-points, bands at 42 k-points): 15 to 25 s each on 16 vCPUs (AMD EPYC), summing to 55 s.", "Together these used 93 vCPU-minutes."]}}